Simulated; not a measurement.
{"formula": "Ag3ZrTe4", "space_group": "P-43m", "property": "orbital make-up of the electronic states", "method": {"name": "r²SCAN+rVV10, with Löwdin's projections of the states", "program": "our DFT code", "known_error": "In our tests on 61 crystals, our DFT code and VASP agreed within 0.05 eV on a centre and 1 point on a share nine times in ten, but another choice of orbitals often changes a share by 10 to 60% of itself, and typically moves a centre by 0.1 eV, or by 0.3 for an early metal's d and 0.7 for a metal's p."}, "notes": ["Our DFT code projects the states on free atoms' orbitals, made orthogonal by Löwdin's method, and our own script averages over energy, so counts and shares are approximate.", "A shell's centre is the mean energy of the middle 80% of its filled states, over all its element's atoms, and its marks are the means around their 10% and 90% points. Its count includes its share of the bonds, so a formally empty shell has one too.", "Energies are from the Fermi level, and states are counted down to −12 eV, or −17 for Zr 4d, Te 5s and Te 5p. A shell may have gaps between its marks, so its centre is a mean and needn't be a level. Weight in a distant band can pull a mark far out, and the centre too.", "Densities of states are of both spins, and are converged to about 5%, except beside narrow peaks and in dips. Those at the Fermi level are averaged over about 0.1 eV, so beside a steep edge they take in its tail.", "The rest of the states lies in shells that aren't named, such as most elements' outer s, or in no orbital, as between the atoms. Most metals' empty p shells aren't projected on, so their neighbours' counts and shares take in part of that weight.", "These states are calculated without spin–orbit coupling, which would split Te 5p."], "values": {"filled_shells": {"Ag 4d": {"electrons_per_atom": 9.8, "centre_eV": -4.13, "lower_mark_eV": -4.7, "upper_mark_eV": -2.5}, "Zr 4d": {"electrons_per_atom": 3.0, "centre_eV": -1.85, "lower_mark_eV": null, "upper_mark_eV": -0.5}, "Te 5s": {"electrons_per_atom": 1.8, "centre_eV": -10.72, "lower_mark_eV": -11.0, "upper_mark_eV": -7.0}, "Te 5p": {"electrons_per_atom": 4.5, "centre_eV": -2.04, "lower_mark_eV": -4.5, "upper_mark_eV": -0.3}}, "states_at_the_fermi_level_per_eV_per_atom": 1.0, "mean_states_per_eV_per_atom_in_ranges_from_the_fermi_level": {"−1.5 to 0 eV": 1.02, "−0.3 to 0 eV": 1.16, "0 to 0.3 eV": 0.42, "0 to 1.5 eV": 0.084}, "shares_at_the_fermi_level_percent": {"Te 5p": 70, "Ag 4d": 15, "Zr 4d": 11, "the rest": 4}, "states_at_the_fermi_level_per_eV_per_atom_of_its_element": {"Ag 4d": 0.41, "Zr 4d": 0.86, "Te 5s": 0.005, "Te 5p": 1.4}}, "structure": {"cell": {"a": 6.327}, "sites": [["Ag", "3c", 0, 0.5, 0.5], ["Zr", "1b", 0.5, 0.5, 0.5], ["Te", "4e", 0.2435, 0.2435, 0.2435]], "relaxed_in": "r²SCAN+rVV10", "starting_structure": "a calculated one from the Alexandria database"}, "ground_state": {"method": "r²SCAN+rVV10", "program": "our DFT code", "energy_above_hull_meV_per_atom": 95, "magnetic_order": "none"}, "notes_on_the_results": {"notes": ["Part of Zr 4d lies far down, among the s bands, which pull its lower mark down to −6.4 eV, so that isn't given as a value.", "Within 1.5 eV of the Fermi level the density of states, per eV and atom and averaged over about 0.1 eV, is highest (1.91) at −1.25 eV. It stays above half of that from −1.83 to −0.98 eV, which reaches beyond those 1.5 eV. Within 1.5 eV of the Fermi level it is lowest (0.000) at +1.20 eV."]}, "run_times": {"this_property": ["Our DFT code, r²SCAN+rVV10 single point with density of states (8 atoms, 6×6×6 k-mesh, 11×11×11 k-mesh for the density of states): 21 s on 16 vCPUs (AMD EPYC)."]}}